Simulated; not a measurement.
{"formula": "Ca2Mn12As7", "space_group": "P-6", "property": "relaxed structure and formation energy", "method": {"name": "r²SCAN", "program": "dft", "known_error": "On magnetic metals in our tests, it missed measured formation enthalpies by 0.08 eV per atom and volumes by 2% on average. Its competing phases and elements may have used any of our builds. Put on one zero, their energies agreed within 0.13 meV per atom in nine of ten, but about one magnetic run in fifty ended in another state."}, "notes": ["A learned potential took the relaxation's first steps, and DFT finished it. No distortion of lower symmetry was looked for, except any that an order of spins or orbitals brings, so the crystal may be unstable against one.", "The hull is built from a list of measured and predicted phases of these elements, in the same method. Most of those were relaxed by a learned potential and then loosely by DFT, which in a few left the potential's cell as it was.", "In our tests the cohesive energies of 22 transition metals missed by 0.4 eV per atom on average, and a compound carries its elements' errors in proportion.", "The states at the Fermi level are averaged over about 0.1 eV.", "A label such as Ca1 counts that element's sites, in the structure's order.", "Our list of phases has no other structure of this formula, so none was compared.", "r²SCAN can give a metal moments that are too large, or that the real one lacks, and can choose the wrong order.", "r²SCAN's large moments on Mn made several metals' volumes over 5% too large in our tests."], "caution": "Some of these results are doubtful; see the notes after them.", "structure": {"cell": {"a": 10.167, "c": 3.927}, "sites": [["Ca", "1a", 0, 0, 0], ["Ca", "1d", "1/3", "2/3", 0.5], ["Mn", "3j", 0.0953, 0.3794, 0], ["Mn", "3j", 0.3867, 0.2171, 0], ["Mn", "3k", 0.051, 0.7612, 0.5], ["Mn", "3k", 0.5406, 0.1143, 0.5], ["As", "1e", "2/3", "1/3", 0], ["As", "3j", 0.0862, 0.6221, 0], ["As", "3k", 0.2476, 0.0425, 0.5]], "relaxed_in": "r²SCAN", "before_relaxation": {"source": "a guess, made by putting other elements into another crystal's structure, and relaxing or resizing it with learned potentials", "space_group": "P-6", "cell": {"a": 10.248, "c": 3.842}, "sites": [["Ca", "1a", 0, 0, 0], ["Ca", "1d", "1/3", "2/3", 0.5], ["Mn", "3j", 0.1009, 0.37, 0], ["Mn", "3j", 0.3909, 0.2247, 0], ["Mn", "3k", 0.0474, 0.7533, 0.5], ["Mn", "3k", 0.5221, 0.1028, 0.5], ["As", "1e", "2/3", "1/3", 0], ["As", "3j", 0.0818, 0.6102, 0], ["As", "3k", 0.2423, 0.0445, 0.5]]}}, "values": {"formation_energy_eV_per_atom": -0.522, "energy_above_hull_meV_per_atom": 72, "cohesive_energy_eV_per_atom": 3.52, "band_gap_eV": 0.0, "states_at_fermi_level_per_eV_per_atom": 0.42, "unenhanced_sommerfeld_coefficient_mJ_per_K2_per_mol_of_atoms": 0.99, "density_g_per_cm3": 5.97, "volume_Å3_per_atom": 16.74, "magnetic_order": "antiferromagnetic", "kind_of_order_is_decided_in_this_method": true, "net_moment_μB_per_formula_unit": 0.0, "dimensions_of_bonding": 3, "is_polar": false, "nearest_neighbours_Å": {"Mn–As": 2.48, "Ca–As": 3.04}, "neighbours": {"Ca1 and Ca2": "6 As at 3.04 to 3.05 Å [CaAs₆ trigonal prism]", "Mn1 and Mn3": "4 As at 2.52 to 2.56 Å and 5 Mn at 2.79 to 3.10 Å [MnAs₄ tetrahedron, angles 101 to 114°]", "Mn2": "4 As (1 at 2.48, 2 at 2.55 and 1 at 2.56 Å) and 7 Mn at 2.79 to 3.00 Å [MnAs₄ tetrahedron, angles 97 to 116°]", "Mn4": "5 As (1 at 2.69, 2 at 2.76 and 2 at 2.81 Å) and 9 Mn at 2.95 to 3.35 Å", "As1": "9 Mn (3 at 2.48 and 6 at 2.76 Å)", "As2": "7 Mn at 2.52 to 2.81 Å and 2 Ca at 3.04 Å", "As3": "7 Mn at 2.54 to 2.69 Å and 2 Ca at 3.05 Å"}, "shortest_distances_of_other_pairs_Å": {"Ca–Mn": 3.34, "Ca–Ca": 3.93}, "lowest_mixture_of_other_formulas": [{"formula": "CaMn2As2", "space_group": "P-3m1", "share_of_atoms": 0.476, "formation_energy_eV_per_atom": -0.918, "structure_is_from": "the Materials Project"}, {"formula": "Mn3As", "space_group": "Cmcm", "share_of_atoms": 0.381, "formation_energy_eV_per_atom": -0.275, "structure_is_from": "the Materials Project"}, {"formula": "Mn2As", "space_group": "P4/nmm", "share_of_atoms": 0.143, "formation_energy_eV_per_atom": -0.364, "structure_is_from": "the Materials Project"}], "energy_above_that_mixture_meV_per_atom": 72}, "notes_on_the_results": {"notes": ["Through its 6 As, each Ca shares faces with 2 Ca, edges with 12 Mn, and corners with 18 Mn. Through their 4 As, Mn1 and Mn3 each share edges with 3 Ca and 5 Mn, and corners with 2 Ca and 14 Mn (Mn–As–Mn 101 to 143°). Through its 4 As, Mn2 shares edges with 1 Ca and 7 Mn, and corners with 4 Ca and 12 Mn (Mn–As–Mn 101 to 143°). Through its 5 As, Mn4 shares edges with 1 Ca and 11 Mn, and corners with 4 Ca and 12 Mn (Mn–As–Mn 108 to 139°).", "The formation energy is relative to fcc Ca, antiferromagnetic δ-Mn (lower in r²SCAN than its usual form) and black As (not its usual form).", "A non-collinear magnetic order, of which none was calculated, is likely to be lower.", "In its magnetic order, a distortion shifts atoms by up to 0.05 Å, which is averaged out in the structure that is given."]}, "run_times": {"relaxation_and_ground_state": ["The learned potential PET-OMat, first guess at the structure, which DFT may not use (21 atoms): 11 s on 4 vCPUs (AMD EPYC).", "r²SCAN single point (21 atoms, 63 k-points, spin-polarised): 1.7 min on 4 vCPUs (Intel Xeon).", "r²SCAN single point, 91 runs (spin-polarised): from 12 s (21 atoms, 144 k-points, light settings) to 4.1 min (42 atoms, 72 k-points, light settings) on 16 vCPUs, summing to 87 min.", "r²SCAN relaxation, 5 runs (spin-polarised): from 36 s (21 atoms, 160 k-points, 2 steps) to 4.0 min (42 atoms, 60 k-points, 5 steps) on 16 vCPUs (Intel Xeon), summing to 8.6 min.", "r²SCAN single point with band energies (42 atoms, 234 k-points, bands at 124 k-points, spin-polarised): 11 min on 16 vCPUs (Intel Xeon).", "Together these used 29 vCPU-hours."]}}